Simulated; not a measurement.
{"step": "SiBr2I2* → SiBrI2* + Br*", "face": "C49-TiSi₂(021)", "about": "Part of a network of reactions for the thermal atomic layer deposition of TiSi2 on itself. The slab was cut from the crystal at rev-vdW-DF2's lattice (a = 3.537, b = 13.585, c = 3.572 Å), and is 8.6 Å thick, with its lowest 56% of atoms held and Si outermost. In rev-vdW-DF2 it had the lowest surface energy, by only 0.1%, of 34 endings of 9 low-index faces that aren't polar, each in its smallest cell, at chemical potentials midway between those of the film's equilibria with its two neighbouring solids. In rev-vdW-DF2's tests of this slab with Cl, CO and an adatom, a finer k-mesh than the energies' moved an energy of adsorption by up to 0.010 eV (0.7%), a wider cell (where the site was the same) by 0.01 eV (0.8%), and more held layers by 0.04 eV (3.3%), where the percentages are of those energies' mean size. By rev-vdW-DF2's static energies this ending would take up more Si even at the film's Si-poor limit, so a lone fragment here binds to a face that would probably be partly covered. The solid TiSi2 of a cycle's reactions is the usual form, against which this one's static energy is -0.015 eV an atom in rev-vdW-DF2. The film is taken to be this form of the crystal, though it may grow in another, or be amorphous.", "method": "Plane-wave PAW DFT in our DFT code. rev-vdW-DF2 made the structures and vibrations, from starts that learned potentials proposed, and r²SCAN+rVV10, optB88-vdW and RPBE are single points on those structures. optB88-vdW is close kin to rev-vdW-DF2, so their agreement shows little, and RPBE has no dispersion, so it binds large fragments too weakly. A star marks what is adsorbed. Each fragment is alone in its cell on a clean face, where a film that grows is crowded and rough. Energies are electronic, with no zero-point energy unless they say so. The slab is Ti30Si60, with its lowest 50 atoms held, in a cell of 1.36 nm² by 27.5 Å, with a dipole correction. Its k-mesh is 2×2 shifted for structures and 3×3 for energies, which are extrapolated from a Gaussian smearing of 0.2 eV. Each energy had a search for lower electronic states. rev-vdW-DF2's also tested for a magnet, and the other methods have spin only where it found one. Wavenumbers are with the slab held still, so by the reduced mass the stretch of a bond to one of its atoms is too low, by up to about half where that atom is much the lighter. Reactants and products are each at their lowest found, and apart, from runs that aren't among those timed here. For a metal complex that any cycle doses, a whole silane, H2, O2, O3 and N2O, that is only among the forms in which it lands from the gas. Free molecules and solids were relaxed in rev-vdW-DF2 too, in cells and meshes of their own, and each method has one cutoff for them and the slab. Atoms count as bonded within 1.22 times the sum of their covalent radii plus 0.1 Å, and hollows of different stacking aren't told apart.", "search": "The learned potential PET-MAD began 36 scans and 80 guesses with the bonds half made, and refined the lowest. Another learned potential climbed from 32 copies of the lowest tops. DFT tried 1 of the lowest paths, and a lower one may exist. Moves between sites and conformers are taken to be faster than the step. One calculator jumped between all these structures, which is the likely cause of any warning on its trajectory's energy.", "known_errors": ["Against 15 barriers of small molecules on Ru, Rh, Ir and NiAl, derived from measurements (three are those of functionals that match molecular beams, one of them RPBE), the mean absolute error was 0.41 eV (46% of the mean size) in rev-vdW-DF2, 0.50 (55%) in r²SCAN+rVV10, 0.35 (39%) in optB88-vdW and 0.16 (18%) in RPBE. On average rev-vdW-DF2 put the 7 from the gas 0.56 eV (77%) too low, the 5 splittings on the surface 0.29 eV (31%) too low and the 3 recombinations 0.28 eV (22%) too high. In rev-vdW-DF2, 29 differences between them of over 0.2 eV (0.87 on average) were 58% off, and 86% had the right sign. So rev-vdW-DF2 missed our pass mark (0.2 eV and 25%, with differences under 50% off and 85% right in sign). RPBE met it. Trends between faces are barely tested. No measured case had a halogen, a precursor or a large ligand, or was on Mo or a silicide.", "A random 162 steps were searched again on PET-MAD alone, about three times as hard and from another seed. In rev-vdW-DF2 its top was over 0.1 eV lower (about 14% of a typical barrier) in 24, and that much higher in 11. Only 10 of the lower ones were converged saddles that lead to the products, and those were at most 0.5 eV lower.", "As a test of the program alone, VASP made r²SCAN+rVV10 single points on the same structures for 1099 steps of smaller fragments without spin. Its barriers differed from our DFT code's by a mean 0.004 eV (0.6% of their mean size), and by at most 0.03."], "outcome": "On the lowest proposed path DFT couldn't converge this step's saddle, so the barrier is only an estimate, which may be too high or too low. The top is no stationary point: DFT relaxed it with its reacting coordinates held where PET-MAD's path was highest, and with springs on any other bond within the adsorbate that was about to part. Its distances from the slab were held too, as a first relaxation slid away from that point or was otherwise unsound. ", "in_rev-vdW-DF2": {"apart": {"SiBr2I2*": "no bond to the slab", "Br*": "Br to 1 Si and 1 Ti", "SiBrI2*": "Si to 1 Si and 1 Ti; I to 1 Si and 2 Ti; I to 1 Si and 1 Ti"}, "at_the_top": {"bonds_to_the_slab_Å": {"I5–Si(s)": [2.77], "I5–Ti(s)": [2.9]}, "own_bonds_Å": {"Br1–Si2": 2.29, "Si2–Br3": 2.24, "Si2–I4": 2.53, "Si2–I5": 2.77}, "bader_charge_e": -0.36, "bader_charges_e": {"Br1": -0.59, "Si2": 1.45, "Br3": -0.62, "I4": -0.36, "I5": -0.24}, "work_function_eV": {"clean": 4.95, "with_it": 5.11}, "d_band_centre_of_the_bonded_atoms_when_clean_eV": 1.01, "largest_move_of_a_slab_atom_Å": 0.25, "wavenumbers_cm-1": "18i 9i 14 18 38 41 59 68 76 87 102 132 313 352 413", "structure_Å": "Br1 0.00 0.00 2.86; Si2 -2.24 0.08 3.33; Br3 -2.38 -0.60 5.46; I4 -2.93 2.51 3.24; I5 -3.49 -1.84 1.76; Ti(s) -2.68 -1.16 -0.95; Si(s) -4.50 -3.28 -0.39"}}, "notes": ["SiBr2I2* is taken as it lands from the gas, with no full bond from its Si to the slab. A form with one may be much lower, and may be the one in which it lands on another face.", "In RPBE the reactant lies above the free molecule at this structure, so that method's rates here mean little.", "In rev-vdW-DF2, optB88-vdW the top lies below the reactants or the products, so the barrier is only the rise to the higher of those."], "doubts": ["Some of these results are doubtful; see the notes after them."], "notes_on_the_results": {"doubts": ["SiBrI2* moves an atom of the slab by 1.19 Å, so it doesn't simply lie on the face as that was cut."]}, "run_times": ["a search for a fragment's poses with the learned potential PET-MAD (95 atoms): 990 s on 16 vCPUs (Intel Xeon).", "a search for a step's saddles with the learned potential PET-MAD (95 atoms): 3,964 s on 16 vCPUs (Intel Xeon).", "rev-vdW-DF2 search for a saddle and its ends in our DFT code, with the learned potential PET-MAD choosing the steps (95 atoms): 627 s on 16 vCPUs (AMD EPYC).", "rev-vdW-DF2 relaxation of a slab in our DFT code (90 atoms): 52 s on 16 vCPUs (Intel Xeon).", "rev-vdW-DF2 single point on a slab in our DFT code, with a search for lower electronic states, 3 runs (90 to 95 atoms): 22 to 345 s each on 16 vCPUs (AMD EPYC).", "r²SCAN+rVV10 single point on a slab in our DFT code, with a search for lower electronic states, 2 runs (90 to 95 atoms): 124 to 379 s each on 16 vCPUs (AMD EPYC, Intel Xeon).", "optB88-vdW single point on a slab in our DFT code, with a search for lower electronic states, 2 runs (90 to 95 atoms): 47 to 68 s each on 16 vCPUs (AMD EPYC, Intel Xeon).", "RPBE single point on a slab in our DFT code, with a search for lower electronic states, 2 runs (90 to 95 atoms): 38 to 46 s each on 16 vCPUs (AMD EPYC).", "searches for saddles and their ends with a learned potential, and not DFT (95 atoms): 23 s on one shared H100.", "rev-vdW-DF2 relaxation of a held top in our DFT code, with the learned potential PET-MAD choosing the steps (95 atoms): 91 s on 16 vCPUs (Intel Xeon).", "rev-vdW-DF2 force constants of an adsorbate by finite differences in our DFT code (95 atoms): 842 s on 16 vCPUs (Intel Xeon)."]}